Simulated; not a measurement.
{"formula": "Hf3VPd12", "space_group": "P4/mmm", "property": "magnetocrystalline anisotropy and orbital moments", "method": {"name": "r²SCAN with spin–orbit coupling, in the projected form, by second variation, summed by tetrahedra", "program": "dft", "known_error": "On 20 ferromagnetic metals in our tests, given their measured structures and orders, it had the measured easy direction for 16 and the anisotropy constant within a factor of two for 10, but another order can reverse its sign. r²SCAN has no unique form for spins that can tilt. On 60 random magnets with small cells, in the DFT code but with smearing, older PAW data and coarser k-meshes, the spin–orbit part in its multicollinear form, which we trust less, differed from the projected form's by a median of 21%, and had the other sign for 6. In the projected form, second variation came within 10% of self-consistent runs for 56 of the 58 of those that had both."}, "notes": ["With so heavy an element, second variation can be a third off a self-consistent result.", "The anisotropy is for 0 K, and includes the dipolar energy. We haven't tested the orbital moments against measurements.", "An element's sites are numbered as they come in the structure.", "The remaining notes are on the crystal's structure and ground state.", "r²SCAN can give a metal moments that are too large, or that the real one lacks, and can choose the wrong order."], "caution": "Some of these results are doubtful; see the notes after them.", "structure": {"cell": {"a": 3.961, "c": 15.831}, "sites": [["Hf", "1a", 0, 0, 0], ["Hf", "2g", 0, 0, 0.255], ["V", "1b", 0, 0, 0.5], ["Pd", "1c", 0.5, 0.5, 0], ["Pd", "1d", 0.5, 0.5, 0.5], ["Pd", "2h", 0.5, 0.5, 0.2511], ["Pd", "4i", 0, 0.5, 0.1258], ["Pd", "4i", 0, 0.5, 0.3775]], "relaxed_in": "r²SCAN", "starting_structure": "a calculated one from the Alexandria database"}, "values": {"anisotropy_constant_MJ_per_m3": -0.044, "anisotropy_energy_meV_per_magnetic_atom": -0.068, "easy_plane_at_right_angles_to": "c", "direction_is_clear_of_the_k_point_error": false, "spin_magnetisation_T": 0.09, "orbital_moments_μB": {"spins along c": {"V": -0.014, "Pd2": 0.011, "Pd5": 0.003}, "spins along a": {"V": -0.011, "Pd2": 0.008, "Pd5": 0.004}}}, "ground_state": {"method": "r²SCAN", "program": "dft", "energy_above_hull_meV_per_atom": 0, "magnetic_order": "ferromagnetic", "kind_of_order_is_decided_in_this_method": false}, "notes_on_the_results": {"notes": ["Spin–orbit coupling is added to the collinear state by second variation. In r²SCAN the spin moments within atomic spheres are V 1.90, Pd2 −0.03 μB.", "The spins come out lying in the plane at right angles to c. Along c they cost 0.068 meV per magnetic atom more, so K = −0.044 MJ/m³, to within about 0.028 from the k-points and how they are summed. K is too near its error, so which direction is easier isn't settled.", "In meV per magnetic atom, the energy along a less that along c is made of +0.037 from spin–orbit coupling in second variation with smearing, −0.087 from removing the smearing and −0.017 from the dipolar fields between the atoms (without a sample's shape). Half the change in each element's spin–orbit energy is Hf −0.054, V +0.058, Pd +0.024. That splits what two elements cause together equally between them, and would add up to the first part if second order were exact. The shares leave out what removing the smearing adds, so they are at best a rough guide to which element causes the anisotropy.", "Orbital moments are means over a site's atoms, projected on orthogonalised (Löwdin) atomic orbitals, in second variation, and positive where parallel to the atom's spin.", "The anisotropy field 2|K|/M would be 1.21 T, but no field, magnetic hardness or energy product is given as a value, since K's sign isn't settled.", "The dipolar part is summed over the spin density of the run without spin–orbit coupling. It leaves out each atom's field on itself, taking an atom to be all the points that lie nearest to it.", "In its projected form, r²SCAN sees the spin density only along the direction that is being tested, so a tilt of the spins away from that direction has no exchange field.", "The finest k-mesh has 1,600 points. The directions' energies are summed on it by tetrahedra, which have no smearing but converge more slowly with the k-mesh. The density, the spin and orbital moments and the elements' shares have a Gaussian smearing of 0.1 eV. The PAW data and the cutoff, of 429 eV, are the defaults of the DFT code.", "The remaining notes are on the crystal's structure and ground state.", "The magnetic order is undecided, since the lowest states are too close to rank with confidence.", "Spin–orbit coupling takes the ground state's density of states at the Fermi level from 0.18 to 0.23 per eV per atom."]}, "run_times": {"this_property": ["r²SCAN single point (16 atoms, 200 k-points, spin-polarised): 69 s on 8 vCPUs (Intel Xeon).", "NumPy and SciPy, dipolar sum over the spin density: 9 s on 8 vCPUs (Intel Xeon).", "r²SCAN single point with force-theorem magnetic anisotropy, continued from the converged state (16 atoms, 200 k-points, 1,600-point k-mesh for the non-self-consistent bands, spin-polarised): 8.9 min on 8 vCPUs (Intel Xeon).", "Together these used 81 vCPU-minutes."]}}